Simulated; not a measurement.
{"formula": "YAl3(BO3)4", "space_group": "R32", "property": "point defect", "of": {"defect": "Cr on Y's site"}, "method": {"name": "r²SCAN supercell at one k-point, searched from several starting structures in PBEsol, corrected for its size, and set against HSE06's band edges", "program": "VASP 6.6.1, with our DFT code for the band edges and the permittivity, and pydefect 0.10.1 for the correction", "known_error": "Twenty-nine levels of Ti to Cu, nearly all in tetrahedral semiconductors, were 0.2 eV from measured ones on average, but both in gaps of over 3.5 eV were 0.8 too high; formation energies were 0.5 eV off for Schottky and Frenkel pairs, nearly all in halides, and a like calculation of neutral oxygen vacancies was 0.8 eV off."}, "notes": ["Charges from +3 to −3 were calculated, in a supercell of 120 atoms whose images lie 11.0 Å apart. There, at one mean-value k-point, away from Γ, VASP relaxed 38 defect structures with PBEsol, and then, with r²SCAN, the best at each charge that the defect held. A relaxation stops, often at its first step in the second functional, once it is predicted to gain under 4 meV more in the first or 8 meV in the second, and that gain is counted. One that runs out of steps may have up to 50 meV left. The size correction (after Kumagai and Oba) uses a static permittivity of 9.8 to 10.9 by axis.", "Only the nearest neighbours are listed, so longer bonds may be left out.", "The remaining notes are on the crystal's structure and ground state.", "The gap in r²SCAN is typically 20 to 30% too narrow, by our tests."], "caution": "Some of these results are doubtful; see the notes after them.", "structure": {"cell": {"a": 9.286, "c": 7.225}, "sites": [["Y", "3a", 0, 0, 0], ["Al", "9d", 0.4442, 0, 0], ["B", "3b", 0, 0, 0.5], ["B", "9e", 0.557, 0, 0.5], ["O", "9e", 0.1488, 0, 0.5], ["O", "9e", 0.4087, 0, 0.5], ["O", "18f", 0.0331, 0.816, 0.1881]], "relaxed_in": "r²SCAN", "starting_structure": "a calculated one from the Materials Project"}, "values": {"stable_charges": null, "transition_levels": null, "formation_energy_with_fermi_level_at_valence_band_top_eV": null, "formation_energy_with_fermi_level_in_mid_gap_eV": null}, "ground_state": {"method": "r²SCAN", "program": "our DFT code", "energy_above_hull_meV_per_atom": 0, "magnetic_order": "none"}, "notes_on_the_results": {"notes": ["The band edges are HSE06's, by our DFT code, 7.4 eV apart. Aligned by the mean electrostatic potential, HSE06's valence-band top lies 0.94 eV below r²SCAN's, and its conduction-band bottom 0.32 eV above r²SCAN's, whose gap is 6.11 eV with the supercell's settings. Unless it is said below, a deep level stays put while those edges move, so its depth changes by that edge's shift.", "The defect's levels aren't settled, since at a charge of +2, +1 and −3 a run didn't finish or didn't settle.", "The study goes on without counting those runs of the defect, so none of the numbers below is settled. That leaves no calculated state at a charge of +2, though one there may be stable. It may lie far lower, so any formation energy below may be far too high, and any charge beyond those that were calculated is a guess. As the Fermi level rises through the gap, the defect's charge goes from +1 to 0, then −1, then −2. (+1/0) lies 0.88 eV above the valence-band top and 6.49 eV below the conduction-band bottom. (0/−1) lies 3.44 eV above the valence-band top and 3.93 eV below the conduction-band bottom. (−1/−2) lies 6.44 eV above the valence-band top and 0.93 eV below the conduction-band bottom.", "At a charge of +1, with two unpaired electrons and 80% of the atoms' spin on one Cr, it has 6 O at 2.02 to 2.14 Å, where Y had 6 O at 2.32 Å. At a charge of 0, with three unpaired electrons and 97% of the atoms' spin on one Cr, it has 6 O at 2.14 Å, where Y had 6 O at 2.32 Å. At a charge of −1, with four unpaired electrons and 97% of the atoms' spin on one Cr, it has 6 O at 2.15 to 2.60 Å, where Y had 6 O at 2.32 Å, and lies 0.3 Å off the site. At a charge of −2, with five unpaired electrons and 97% of the atoms' spin on one Cr, it has 6 O at 2.39 Å, where Y had 6 O at 2.32 Å.", "Formation energy, not settled: 1.38 eV with the Fermi level in mid-gap (0.74 eV at the valence-band top and −3.23 eV at the conduction-band bottom), under the conditions of growth that favour the defect most, with chemical potentials, counted from the elements at 0 K, of −4.55 eV for Cr and −9.19 eV for Y, in equilibrium with solid Al₈O₅(BO₄)(BO₃)₃, solid Al₄B₆O₁₅ from the Materials Project and solid CrBO₃ from the Materials Project. Where the energy is below zero, the defect would form until it had moved the Fermi level.", "At a charge of 0 the defect can capture an electron from the conduction-band bottom, which frees 3.93 eV. Its luminescence isn't settled, since its levels aren't, so these numbers are only for information. The atoms then move, by 3.0 amu^½ Å in mass-weighted distance, and give 1.45 eV to phonons, so the emission peaks at 2.47 eV. Of that relaxation, 0.42 eV is the correction for the cell's size, mostly for the ions' polarisation beyond it. The motion and its forces are only those within the cell. By the forces that set off that motion, the phonons' mean energy is 79 meV, and so the Huang–Rhys factor is 18. That makes the band 0.80 eV wide at half its height in the cold, and 0.84 eV at 300 K. The two states' parabolas cross 1.1 eV up, which is the classical barrier to capture without light. Any error in HSE06's gap passes into these energies.", "At a charge of +3, +2, +1, −1 and −3 at least one starting structure didn't settle, or rearranged the whole cell, and is left out. Where Cr has a partly filled d or f shell, its levels are less sure, since r²SCAN misplaces such a shell. At a charge of +3 a state with four unpaired electrons lay lowest in PBEsol, but had some of its charge in a band. So the one that was kept, with no unpaired electrons, may be an excited state, and that charge more stable than it seems."]}, "run_times": {"this_property": ["Our DFT code, r²SCAN single point (20 atoms, 4×4×4 k-mesh): 9 s on 4 vCPUs (AMD EPYC).", "Our DFT code, HSE06 single point with band energies (20 atoms, 28 k-points, bands at 4 k-points): 42 s on 16 vCPUs (AMD EPYC).", "Our DFT code, r²SCAN single point with band energies (20 atoms, 100 k-points, bands at 4 k-points): 10 s on 4 vCPUs (AMD EPYC).", "Our DFT code, r²SCAN DFPT Γ-point phonons, permittivity and Born charges with their ground state (20 atoms, 4×4×4 k-mesh, further k-points of its own for the field's response): 20 s on 16 vCPUs (AMD EPYC).", "pydefect, finite-size charge corrections, 31 runs: 2 to 3 s each on 4 vCPUs, summing to 77 s.", "Its runs, timed or not, include those on the perfect crystal, and any on an element, but not those behind its hull of competing phases."]}}